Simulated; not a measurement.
{"step": "Si–H + HCl → Si–Cl + H₂", "site": "a dangling bond on Si, backed by three C", "place": "0.7 Å into the 4H-SiC from interface 1, the Si face, (0001), of 4H-SiC under nitrided SiO₂", "stack": "nitrided SiO₂ on the polar faces of 4H-SiC", "series": ["a molecule that takes the H off one passivated site (at H183, a dangling bond on Si, backed by three C) in a stack of nitrided SiO₂ on the polar faces of 4H-SiC, by the molecule"], "model": "The clean cell has 283 atoms and is 11.1 × 11.1 Å in the plane. It repeats 15 Å of 4H-SiC and 12 Å of amorphous SiO₂, with no vacuum. In the plane the 4H-SiC has r²SCAN's lattice constant (a = 3.078 Å). The film is one small, fully bonded network of about 2.3 g/cm³, which stands in for the glass. It has five N atoms near interface 1, but its band edges and permittivity are taken as the pure oxide's. Interface 1 has six Si–O and five Si–N bonds to the film, with one C adatom on three Si. Interface 2 has three C–Si and three C–O bonds to the film, with eight threefold N atoms in place of C. The cell is one of 48 networks that were annealed by switching bonds under a model of springs, with three H atoms on chosen sorts of site. The learned potential PET-MAD relaxed the lowest, and r²SCAN chose among eight for a low energy, a clean gap, a small field in the channel and a usual density. The cell was aged until 47 anneals and pushes with PET-MAD proposed nothing that r²SCAN put 0.01 eV lower. r²SCAN then relaxed its atoms and its period. A real interface has many local structures, and this is only one.", "method": "Plane-wave PAW DFT in our DFT code, with waves that fade out about a cutoff of 510 eV and end at 561, the one k-point (¼, ¼, ¼) and 0.01 eV of Gaussian smearing. A model of springs sketched routes for this step, with its possible partners and the sides from which they meet. A learned potential followed those, and proposed 2 routes. The meta-GGA r²SCAN took a single point at each one's top, and relaxed the ends of each, with all atoms free in a fixed lattice. It ran a climbing-image nudged elastic band of five inner images on 1 of them. The screened hybrid HSE06 then relaxed that route's ends and band again. The values in the double range-separated hybrid HISS are single points on HSE06's structures. The values in r²SCAN+rVV10 and the GGA RPBE are single points on r²SCAN's structures. The periodic images of each stage's fitted dipole are removed by this study's own model of layered dielectrics. Every functional's start, top and end were solved with a search for lower electronic states. This is one step at one site of one model, and another mechanism can be lower. The energies have no vibrations, tunnelling or temperature.", "known_errors": "Against 10 measured activation energies of H₂'s reaction with dangling bonds and of the H's loss, with zero-point terms, HSE06 was 0.35 eV off on average (16% of their size). That missed our marks, but beat predicting no change between like cases. The others' mean misses were: HISS 0.36 eV (17%), r²SCAN 0.39 eV (18%). At the Si and Ge of a channel, its barriers counted from H₂ in the gas were on average 0.33 eV too low (21%), and its energies to free an H atom 0.48 eV too high (18%). Some of the measured barriers count from H₂ dissolved in the oxide, which could move that first error by 0.1 eV (6%) either way. Those are all in Si, SiGe, SiC or SiO₂, and no other material's, passivant's or step's energy was checked. In 162 cases drawn at random, a wider search from another seed found a top over 0.1 eV lower in r²SCAN for 11, by up to 1.05 eV (65% of its barrier). In 124 cases, VASP's r²SCAN barrier on the same structures differed by 0.01 eV on average (0.9%). A site alone was relaxed once from the clean stack's structure, with no search for lower forms. ", "notes": ["In r²SCAN another route's end, with the products placed otherwise, lies 1.14 eV under this one's, so the barrier from there is that much higher."], "conventions": "The reaction energy is the end's less the start's. Each is this route's own local minimum, with the reactants or the products side by side, and their lowest form can lie well under it. Atoms keep their numbers in the clean stack, but for added ones and the site's own H, which follow those, and z runs across the layers. Each near atom is given in one periodic image, so a bond may cross the cell's edge. An IAO charge is an atom's charge in our DFT code's intrinsic atomic orbitals.", "bonds_in_HSE06": {"broken": ["Si177–H284", "Cl285–H286"], "formed": ["Si177–Cl285", "H284–H286"]}, "barrier_eV": {"HSE06": 1.17, "HISS": 1.38, "r²SCAN": 1.09, "r²SCAN+rVV10": 1.08, "RPBE": 0.97}, "reverse_barrier_eV": {"HSE06": 1.26, "HISS": 1.42, "r²SCAN": 1.18, "r²SCAN+rVV10": 1.18, "RPBE": 1.09}, "reaction_energy_eV": {"HSE06": -0.1, "HISS": -0.04, "r²SCAN": -0.09, "r²SCAN+rVV10": -0.1, "RPBE": -0.12}, "eV over the neutral passivated site alone and HCl in the gas": {"start": {"HSE06": 1.63, "HISS": 1.5, "r²SCAN": 1.38, "r²SCAN+rVV10": 1.05, "RPBE": 2.31}, "top": {"HSE06": 2.79, "HISS": 2.87, "r²SCAN": 2.47, "r²SCAN+rVV10": 2.13, "RPBE": 3.28}, "end": {"HSE06": 1.53, "HISS": 1.45, "r²SCAN": 1.29, "r²SCAN+rVV10": 0.95, "RPBE": 2.19}}, "eV over the neutral passivated site alone and H₂ in the gas": {"start": {"HSE06": 1.9, "HISS": 1.83, "r²SCAN": 1.89, "r²SCAN+rVV10": 1.8, "RPBE": 2.25}, "top": {"HSE06": 3.07, "HISS": 3.21, "r²SCAN": 2.99, "r²SCAN+rVV10": 2.87, "RPBE": 3.22}, "end": {"HSE06": 1.8, "HISS": 1.79, "r²SCAN": 1.8, "r²SCAN+rVV10": 1.7, "RPBE": 2.13}}, "reaction_energy_between_the_separated_parts_eV": {"HSE06": -0.27, "HISS": -0.34, "r²SCAN": -0.51, "r²SCAN+rVV10": -0.74, "RPBE": 0.06}, "agreement_of_the_functionals": {"spread_of_the_barrier": "0.41 eV, or 35% of HSE06's barrier", "all_give_the_reaction_energy_one_sign": true}, "paths": {"HSE06": {"distance_along_it_angstrom": [0.0, 1.06, 1.49, 2.27, 3.08, 3.96, 4.82], "uncorrected_energy_eV": [0.0, 0.15, 0.27, 0.64, 1.17, 0.23, -0.1], "lengths_angstrom": {"Si177–H284": [1.46, 1.45, 1.45, 1.48, 1.66, 2.15, 2.74], "Si177–Cl285": [3.52, 3.26, 3.19, 3.05, 2.62, 2.15, 2.08], "H284–H286": [2.41, 1.93, 1.71, 1.32, 0.96, 0.75, 0.74], "Cl285–H286": [1.28, 1.27, 1.27, 1.29, 1.5, 1.88, 2.05]}}, "r²SCAN": {"distance_along_it_angstrom": [0.0, 0.78, 1.54, 2.39, 3.09, 4.05, 4.88], "uncorrected_energy_eV": [0.0, 0.09, 0.3, 0.69, 1.09, 0.19, -0.09], "lengths_angstrom": {"Si177–H284": [1.46, 1.45, 1.45, 1.5, 1.67, 2.21, 2.78], "Si177–Cl285": [3.52, 3.34, 3.23, 3.05, 2.65, 2.16, 2.09], "H284–H286": [2.41, 2.05, 1.61, 1.23, 0.94, 0.74, 0.73], "Cl285–H286": [1.28, 1.28, 1.28, 1.32, 1.52, 1.89, 2.07]}}}, "hydrogen's_vibrations_in_r²SCAN": {"moving_atoms_with_all_others_held": ["H284", "H286"], "harmonic_modes_per_cm": {"start": [399, 455, 736, 883, 2326, 2876], "top": ["211i", 682, 977, 988, 1544, 2130], "end": [331, 520, 564, 825, 940, 4459]}, "zero_point_energy_to_add_eV": {"barrier": {"H": -0.084, "D": -0.059}, "reverse_barrier": {"H": -0.082, "D": -0.058}, "reaction_energy": {"H": -0.002, "D": -0.002}}}, "rates": {"about": "Estimates as (kT/h) exp(−barrier/kT), with any zero-point term above, and with no entropy or tunnelling. They are for atoms that already lie as at that end, so the supply of a reactant isn't in them. A barrier under 0.15 eV has none, nor has a path with no top between its ends, or an end that is held or that lies over a dip. The isotope ratio is from the harmonic partition functions of the modes above. An error of 0.1 eV is a factor of 18 at 125 °C, and of 6 at 400 °C.", "forward at 125 °C": {"log10_per_second": {"HSE06": -0.8, "HISS": -3.5, "r²SCAN": 0.2, "r²SCAN+rVV10": 0.3, "RPBE": 1.7}, "spread_in_decades": 5.2, "rate_over_that_with_D_for_every_moving_H": 2.7}, "forward at 400 °C": {"log10_per_second": {"HSE06": 5.0, "HISS": 3.4, "r²SCAN": 5.6, "r²SCAN+rVV10": 5.7, "RPBE": 6.5}, "spread_in_decades": 3.1, "rate_over_that_with_D_for_every_moving_H": 2.0}, "reverse at 125 °C": {"log10_per_second": {"HSE06": -2.0, "HISS": -4.0, "r²SCAN": -1.0, "r²SCAN+rVV10": -1.0, "RPBE": 0.2}, "spread_in_decades": 4.2, "rate_over_that_with_D_for_every_moving_H": 2.9}, "reverse at 400 °C": {"log10_per_second": {"HSE06": 4.3, "HISS": 3.1, "r²SCAN": 4.9, "r²SCAN+rVV10": 4.9, "RPBE": 5.6}, "spread_in_decades": 2.5, "rate_over_that_with_D_for_every_moving_H": 2.3}}, "electrons_in_HSE06": {"gap of 4H-SiC, eV": 3.13, "start": {"iao_charges": {"H284": -0.12, "Cl285": -0.12, "H286": 0.22, "Si177": 0.9}}, "top": {"iao_charges": {"H284": -0.16, "Cl285": -0.3, "H286": 0.18, "Si177": 1.07}}, "end": {"iao_charges": {"H284": -0.03, "Cl285": -0.25, "H286": 0.03, "Si177": 1.06}}}, "ends_in_HSE06": {"start": [{"atom": "H284", "bonds_angstrom": {"Si177": 1.46}}, {"atom": "Cl285", "bonds_angstrom": {"H286": 1.278}}, {"atom": "H286", "bonds_angstrom": {"Cl285": 1.278}}, {"atom": "Si177", "bonds_angstrom": {"H284": 1.46, "C163": 1.885, "C161": 1.9, "C164": 1.9}, "bond_angles_degrees": [104.7, 108.9, 110.1, 110.4, 111.2, 111.4]}], "end": [{"atom": "H284", "bonds_angstrom": {"H286": 0.736}}, {"atom": "Cl285", "bonds_angstrom": {"Si177": 2.079}}, {"atom": "H286", "bonds_angstrom": {"H284": 0.736}}, {"atom": "Si177", "bonds_angstrom": {"C164": 1.878, "C161": 1.889, "C163": 1.896, "Cl285": 2.079}, "bond_angles_degrees": [99.6, 105.9, 109.4, 109.7, 114.3, 117.8]}]}, "near_atoms_in_HSE06_angstrom": {"start": {"H286": [-1.4, 0.37, 1.17], "H284": [0.38, 0.54, -0.44], "Cl285": [-0.95, 1.56, 1.28], "Si177": [0.26, 0.63, -1.89], "O241": [-1.89, -1.91, -0.1], "O232": [1.5, -2.17, -0.29], "O226": [1.77, -0.86, 1.95], "C161": [-1.49, 0.1, -2.4], "Si210": [2.52, -1.31, 0.62], "C163": [1.56, -0.58, -2.55], "N186": [3.03, 0.15, -0.15], "Si173": [-1.9, -1.65, -1.76], "O263": [-0.34, -0.18, 3.29], "Si193": [0.53, -1.42, 2.8], "O261": [-0.3, -2.46, 1.89], "Si176": [1.21, -2.29, -1.9], "O255": [-3.1, 1.34, -0.32], "C164": [0.65, 2.39, -2.48], "Si204": [-1.43, -3.12, 0.93], "C158": [-0.55, -2.78, -2.42], "Si179": [3.22, -0.04, -1.86], "O251": [2.09, 3.11, -0.23], "N188": [-0.57, 3.96, -0.15], "Si169": [-0.62, 3.64, -1.88], "Si214": [-0.84, 1.14, 4.1], "O238": [-3.92, 0.88, 1.99], "O272": [-0.25, 2.64, 3.8], "Si146": [-1.47, 0.13, -4.33], "Si148": [1.55, -0.58, -4.4], "Si149": [0.67, 2.38, -4.36]}, "top, those over 0.1 Å from the start": {"H286": [0.0, 0.0, 0.0], "H284": [0.12, -0.63, -0.71], "Cl285": [-0.15, 1.37, 0.59], "O232": [1.62, -2.25, -0.29], "O263": [-0.44, -0.06, 3.05], "Si193": [0.47, -1.35, 2.75], "Si214": [-0.89, 1.17, 4.0], "O272": [-0.37, 2.67, 3.57]}, "end, those over 0.1 Å from the start": {"H286": [-0.32, -0.88, -0.13], "H284": [0.0, -1.53, -0.29], "Cl285": [0.15, 1.09, 0.18], "O241": [-2.16, -2.1, -0.12], "O232": [1.78, -2.33, -0.32], "O226": [1.82, -0.99, 1.92], "Si210": [2.67, -1.39, 0.64], "N186": [3.14, 0.09, -0.12], "O263": [-0.4, 0.0, 2.93], "Si193": [0.46, -1.35, 2.7], "O255": [-2.97, 1.37, -0.26], "Si204": [-1.52, -3.17, 0.94], "O251": [2.17, 3.2, -0.25], "Si214": [-0.86, 1.18, 3.94], "O272": [-0.36, 2.67, 3.5]}}, "run_times": ["r²SCAN relaxation in our DFT code (283 atoms): 42 s on 16 vCPUs (AMD EPYC).", "r²SCAN single point with a search for lower states in our DFT code, 5 runs (283 to 285 atoms): 96 to 302 s each on 16 vCPUs (AMD EPYC, Intel Xeon).", "sketches of the reaction's routes from a model of springs: 3 s on 2 vCPUs (AMD EPYC).", "searches for saddles and their ends with a learned potential, and not DFT (285 atoms): 21 s on one shared H100.", "r²SCAN single point in our DFT code, 2 runs (285 atoms): 33 to 38 s each on 16 vCPUs (AMD EPYC).", "r²SCAN relaxation of a reaction's end in our DFT code, 5 runs (283 to 285 atoms): 76 to 153 s each on 16 vCPUs (AMD EPYC, AMD EPYC 9755, Intel Xeon, Intel Xeon 6975P-C).", "r²SCAN elastic band in our DFT code (285 atoms): 3,189 s on 16 vCPUs (Intel Xeon).", "HSE06 relaxation in our DFT code (283 atoms): 272 s on 16 vCPUs (AMD EPYC).", "HSE06 single point with a search for lower states in our DFT code, 2 runs (283 atoms): 32 to 34 s each on one H100.", "HSE06 relaxation of a reaction's end in our DFT code, 2 runs (285 atoms): 390 to 765 s each on 16 vCPUs (AMD EPYC, Intel Xeon).", "HSE06 elastic band in our DFT code (285 atoms): 2,478 s on 32 vCPUs (Intel Xeon).", "HSE06 single point with a search for lower states in our DFT code, 3 runs (285 atoms): 467 to 621 s each on 32 vCPUs (AMD EPYC).", "HSE06 relaxation of a reaction's end in our DFT code (283 atoms): 14 s on one H100.", "HISS single point with a search for lower states in our DFT code, 3 runs (285 atoms): 476 to 591 s each on 32 vCPUs (AMD EPYC).", "HISS single point with a search for lower states in our DFT code (283 atoms): 56 s on one H200.", "HISS single point with a search for lower states in our DFT code (283 atoms): 48 s on one H100.", "RPBE single point with a search for lower states in our DFT code, 5 runs (283 to 285 atoms): 81 to 176 s each on 16 vCPUs (AMD EPYC, Intel Xeon).", "r²SCAN+rVV10 single point with a search for lower states in our DFT code, 5 runs (283 to 285 atoms): 108 to 267 s each on 16 vCPUs (AMD EPYC, Intel Xeon).", "r²SCAN displacements of hydrogen in our DFT code, 3 runs (285 atoms): 188 to 351 s each on 16 vCPUs (AMD EPYC)."]}